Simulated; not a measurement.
{"formula": "InSe", "space_group": "I4/mmm", "property": "dilute substitutional solute", "of": {"solute": "Mo"}, "method": {"name": "r²SCAN supercell, relaxed in a fixed cell and corrected for its strain", "program": "dft", "known_error": "In pure non-magnetic metals, plain r²SCAN missed 22 measured heats of solution by 0.13 eV on average and up to 0.5, 32 changes of volume by 0.6 Å³ and up to 3.8, with transition metals' the worst, and 18 bindings with a vacancy by 0.07 eV and up to 0.2, and all three heats at saturation were 0.3 to 0.7 eV too high; no compound was checked."}, "notes": ["One atom of Mo took the place of one of In or Se in a supercell of 48 atoms that repeats every 11.5 Å, and the atoms were relaxed in the fixed cell. Each of two unlike sites was calculated."], "caution": "Some of these results are doubtful; see the notes after them.", "values": {"heat_of_solution_from_its_element_eV": null, "heat_of_solution_at_saturation_eV": null, "change_of_volume_Å3_per_solute_atom": null}, "structure": {"cell": {"a": 4.173, "c": 11.504}, "sites": [["In", "4e", 0, 0, 0.1228], ["Se", "4e", 0, 0, 0.3528]], "relaxed_in": "r²SCAN", "starting_structure": "a calculated one from the Materials Cloud three-dimensional crystals database, as copied in the data set Massive Atomic Diversity"}, "ground_state": {"method": "r²SCAN", "program": "dft", "energy_above_hull_meV_per_atom": 76, "magnetic_order": "none"}, "notes_on_the_results": {"notes": ["With the Mo on In, a check fails. The crystal itself has a lower form, into which the defect lets it relax. With the atom put back, the supercell of 48 atoms relaxes to 9 meV per atom under the crystal, or 0.44 eV in all. There In has moved furthest, by 0.39 Å, and to within 0.1 Å the space group is C2/m. In a metal, so small a gain may come from the sampling of k-points. So the numbers below are only as calculated, and none counts as a value.", "Its heat of solution on In is 1.05 eV, counted from bcc Mo (space group Im-3m). That is for the growth of the host that favours the solute most, with a chemical potential, counted from the element at 0 K, of −0.24 eV for In, in equilibrium with solid In₄Se₃ from the Materials Project and solid In₇Se₁₀ (structure by analogy). The heat would be 3.74 eV on Se, in the growth that favours each. At saturation the heat on In is 1.29 eV, with chemical potentials, counted from the elements at 0 K, of −0.24 eV for Mo and −0.24 eV for In, in equilibrium with solid In₄Se₃ from the Materials Project, solid In₇Se₁₀ (structure by analogy) and solid MoSe₂ from the Materials Project. That heat depends on how stable solid In₇Se₁₀ really is, for which only a predicted structure was used. The higher the heat at saturation, the less dissolves.", "With the Mo on In, relaxing moves the nearest atoms: 5 Se by between 0.29 Å inwards and 0.22 Å outwards; 1 In by 0.25 Å inwards. The Mo ends 0.30 Å off the site, and as nearest neighbours has 5 Se at 2.57 to 2.73 Å and 1 In at 2.87 Å. By the cell's stress and the host's bulk modulus, each atom of Mo would shrink the crystal by 4.2 Å³, or 17% of a mean atom's volume. The solute is set against the supercell relaxed without it, which lies 0.44 eV under the undistorted crystal. The Mo has a moment of 2.03 μB. A real solute's may fluctuate or be screened, which this calculation can't show, and its size and heat depend on it. The cell has a net moment of 3.00 μB, along the solute's.", "With the Mo on Se, a check fails. Of the 25 atoms over 5.4 Å away, it moves 1 by more than the 0.5 Å that is allowed. The largest such move is In's 0.57 Å, so the supercell may be too small for it, or the crystal unstable. The crystal itself has a lower form, into which the defect lets it relax. With the atom put back, the supercell of 48 atoms relaxes to 7 meV per atom under the crystal, or 0.35 eV in all. There In has moved furthest, by 0.33 Å, and to within 0.1 Å the space group is P2_1/c. In a metal, so small a gain may come from the sampling of k-points. That bears only on a much dearer site's figure.", "No site between the atoms was calculated. Each cell was relaxed again after the Mo had been pushed 0.3 Å off its place, so that no symmetry could hold it. That lowered the cell's energy by 0.33 eV for the lone Mo on In and 0.16 eV for the lone Mo on Se, and the results above are for those forms. A lower form may still have been missed. Zero-point motion and the entropy of vibrations are left out.", "Only the neutral solute was calculated. The host's bands only touch or overlap slightly, so the real crystal may have a gap, and a charged solute may then cost less.", "The remaining notes are on the crystal's structure and ground state.", "The crystal lies 76 meV per atom above another structure of this formula, one from the Materials Project in space group P6_3/mmc.", "The ground state's bands, in r²SCAN, touch or overlap only slightly, and that functional can close a real gap."]}, "run_times": {"this_property": ["Choice of a supercell: 4 s on 16 vCPUs (AMD EPYC).", "r²SCAN single point, 3 runs (4 atoms, 1,500 k-points): 16 to 21 s each on 4 vCPUs, summing to 57 s.", "r²SCAN single point, 10 runs (48 atoms): from 35 s (16 k-points, spin-polarised) to 6.9 min (5×5×5 k-mesh, spin-polarised) on 16 vCPUs (AMD EPYC), summing to 31 min.", "r²SCAN relaxation in a fixed cell, 10 runs (48 atoms, 16 k-points): from 39 s (5 steps) to 6.1 min (spin-polarised, 13 steps) on 16 vCPUs, summing to 20 min.", "Together these used 14 vCPU-hours.", "Its runs, timed or not, include those on the perfect crystal, but not any shared ones behind its elements' energies and its competing phases."]}}